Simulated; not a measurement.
{"material": "AlN with Sc on 50% of the cation sites, as a (0001) film at -1% biaxial strain", "series": ["AlN with n Sc on cation sites, in a cell of 48 formula units, as a film at -1% strain: the number n changes", "AlN with 24 Sc on cation sites, in a cell of 48 formula units, as a film: the strain changes"], "method": "Plane-wave PAW DFT in our DFT code, with static nuclei, in a neutral periodic cell of 48 formula units, Al24Sc24N48. Structures were searched with the learned potential PET-MAD, which also proposed the steps, and relaxed on r²SCAN+rVV10's forces at the k-point (¼, ¼, ¼). Values in r²SCAN, PBEsol and LDA are each relaxed again in that functional, on its own lattice, and HSE06's are single points on the r²SCAN+rVV10 structures. Energies, gaps and charges are taken on four k-points that include Γ, after a search for lower electronic states, which also tries spin in the main method, and in the others if the gap is narrow. A gap is between the last filled and the first empty level there, a defect's included. The smooth cutoff is centred at 570 eV, or 510 eV in HSE06. The film is a bulk cell with no surfaces, whose plane is held at this strain from the same composition's stress-free wurtzite phase (positive is tensile). Its height is free. The cations are in one fixed quasi-random arrangement. Coordinations are Hoppe's effective ones, with their weighted bond lengths. The layered structure is the wurtzite's own cell, relaxed with each column's mean buckling held at zero, so it needn't be a minimum. Two cells' levels are lined up by the mean electrostatic potential at their N atoms. There is no vibrational, surface or interface energy.", "known_errors": ["The checks against measurements give mean differences, for r²SCAN+rVV10 unless another method is named. Our marks were set beforehand. A value's is in brackets, and changes between compositions or stresses have to be within 50% of their size, with 80% going the right way.", "The lattice constant a, against AlScN and GaScN films: 0.8% off on 13 values (mark 1%); the changes are 31% off; 9 of 9 go the right way. This met our marks.", "The ratio c/a, against AlScN, AlBN, GaScN and ZnMgO films: 0.9% off on 20 values (mark 1.5%); the changes are 33% off; 12 of 12 go the right way. This met our marks.", "The HSE06 gap, against AlScN, AlBN, AlYN and ZnMgO films: 12% off on 13 values (mark 10%); the changes are 39% off; 7 of 8 go the right way. This missed our marks.", "The dopant's share past which rock salt is lower than wurtzite, against where it first appears in films: 33% off on 4 values (mark 25%). This missed our marks. It's 49% against 35 to 40% in AlScN, 37% against 58% in ZnMgO, and 19% against 30% in AlCrN.", "Other dopants weren't checked, nor the effects of vacancies or strain.", "VASP's r²SCAN+rVV10 differs by 1% on 7 energies (of 339 meV per formula unit on average).", "In undoped crystals, on 33 energies (of 350 meV per formula unit on average), the differences from the RPA are 3% for r²SCAN+rVV10, 5% for r²SCAN, 9% for PBEsol, 6% for LDA and 4% for HSE06.", "A doped cell's stress-free phases are searched twice, the second time harder. So a lower form may remain.", "Another quasi-random arrangement of the dopants changed 36 energies between phases by 5% on average, and 27 meV per formula unit at most."], "doubts": ["Some of these results are doubtful; see the notes after them."], "energy_over_the_wurtzite_phase_meV_per_formula_unit": {"layered hexagonal (held flat)": {"r²SCAN+rVV10": 123.5, "r²SCAN": 151.6, "HSE06": 123.9, "methods_agree_on_the_sign": "yes among these, but the wurtzite phase isn't kept in PBEsol and LDA"}}, "lowest_of_these": {"r²SCAN+rVV10": "wurtzite", "r²SCAN": "wurtzite", "HSE06": "wurtzite"}, "changes": {"from": "AlN with Sc on 50% of the cation sites, as a (0001) film at 0% biaxial strain", "the layered hexagonal (held flat) phase's energy over the wurtzite phase's, in meV per formula unit": {"r²SCAN+rVV10": 46.6, "r²SCAN": 51.0, "HSE06": 46.8, "methods_agree_on_the_sign": "yes among these, but the wurtzite phase isn't kept in PBEsol and LDA", "note": "The other case's record lists a doubt on this."}, "the wurtzite phase's gap, in eV": {"r²SCAN+rVV10": 0.45, "r²SCAN": 0.38, "HSE06": 0.47, "methods_agree_on_the_sign": "yes among these, but the wurtzite phase isn't kept in PBEsol and LDA", "note": "The other case's record lists a doubt on this."}, "the wurtzite phase's last filled and first empty levels, in eV": {"HSE06": [-0.29, 0.18]}}, "phases": {"wurtzite": {"search": "PET-MAD relaxed 17 starts, of which 17 kept this phase, and r²SCAN+rVV10 refined 1.", "r²SCAN+rVV10": {"a_A": 3.351, "c_A": 4.923, "c_over_a": 1.469, "mean_u": 0.4096, "least_and_most_buckling_of_a_column_A": [0.28, 0.58], "volume_per_cation_site_A3": 23.93, "by_element": {"Al": {"coordination": 4.0, "bond_A": 1.909, "bader_charge_e": 2.49}, "Sc": {"coordination": 4.0, "bond_A": 2.085, "bader_charge_e": 1.88}, "N": {"coordination": 3.8, "bond_A": 1.977, "bader_charge_e": -2.19}}, "mean_stress_in_the_plane_GPa": -1.4}, "r²SCAN": {"a_A": 3.343, "c_A": 4.979}, "gap_eV": {"r²SCAN+rVV10": 3.23, "r²SCAN": 3.42, "HSE06": 4.07}}, "layered hexagonal (held flat)": {"r²SCAN+rVV10": {"a_A": 3.351, "c_A": 4.497, "c_over_a": 1.342, "mean_u": 0.5, "least_and_most_buckling_of_a_column_A": [0.0, 0.0], "volume_per_cation_site_A3": 21.86, "by_element": {"Al": {"coordination": 3.7, "bond_A": 1.889, "bader_charge_e": 2.51}, "Sc": {"coordination": 4.5, "bond_A": 2.069, "bader_charge_e": 1.86}, "N": {"coordination": 3.9, "bond_A": 1.967, "bader_charge_e": -2.18}}, "mean_stress_in_the_plane_GPa": -20.5}, "r²SCAN": {"a_A": 3.343, "c_A": 4.525}, "gap_eV": {"r²SCAN+rVV10": 1.27, "r²SCAN": 1.3, "HSE06": 2.0}, "last_filled_and_first_empty_levels'_shifts_from_the_wurtzite_phase_eV": {"HSE06": [1.26, -0.8]}}}, "r²SCAN+rVV10_structure_of_the_wurtzite_phase": {"cell_A": [[10.052, 0.0, 0.0], [0.0, 11.607, 0.0], [0.0, 0.0, 9.845]], "fractional_positions": {"Al": "0.9942 0.0062 0.0036; 0.1647 0.2423 0.0010; 0.9965 0.0111 0.5054; 0.1507 0.2543 0.5075; 0.9941 0.1743 0.7577; 0.1559 0.4099 0.7573; 0.9920 0.6637 0.2619; 0.9900 0.4923 0.5131; 0.9940 0.6592 0.7470; 0.3378 0.1771 0.2652; 0.5040 0.4116 0.2643; 0.5128 0.2505 0.5079; 0.5129 0.9215 0.2598; 0.5074 0.9214 0.7504; 0.8336 0.2510 0.9980; 0.6725 0.0058 0.5091; 0.8335 0.2500 0.5124; 0.6739 0.1680 0.7542; 0.8296 0.4132 0.7533; 0.6655 0.4927 0.0019; 0.8331 0.9122 0.2658; 0.6788 0.4982 0.5079; 0.8324 0.7389 0.5066; 0.6778 0.6603 0.7594", "Sc": "0.9968 0.1653 0.2444; 0.1580 0.4115 0.2409; 0.9914 0.4963 0.9851; 0.1585 0.7512 0.0016; 0.1604 0.9239 0.2434; 0.1517 0.7514 0.4911; 0.1638 0.9237 0.7480; 0.3388 0.0095 0.0058; 0.5009 0.2536 0.9929; 0.3399 0.0055 0.4839; 0.3302 0.1712 0.7307; 0.5073 0.4191 0.7344; 0.3346 0.4925 0.9975; 0.5037 0.7515 0.9855; 0.3358 0.6676 0.2534; 0.3259 0.4873 0.4906; 0.5154 0.7521 0.5044; 0.3278 0.6651 0.7374; 0.6788 0.9998 0.9928; 0.6663 0.1635 0.2492; 0.8280 0.4179 0.2509; 0.8405 0.7534 0.9962; 0.6695 0.6650 0.2405; 0.8384 0.9164 0.7288", "N": "0.9791 0.9951 0.1969; 0.1789 0.2364 0.1941; 0.9926 0.1700 0.4557; 0.1408 0.4096 0.4517; 0.0014 0.0218 0.6954; 0.1450 0.2568 0.6984; 0.9974 0.1686 0.9551; 0.1618 0.3995 0.9547; 0.9924 0.5129 0.1945; 0.1524 0.7451 0.2241; 0.9829 0.6507 0.4556; 0.1519 0.9298 0.4566; 0.9954 0.4942 0.7118; 0.1474 0.7480 0.7056; 0.9998 0.6645 0.9360; 0.1583 0.9298 0.9712; 0.3533 0.0130 0.2290; 0.4917 0.2559 0.2097; 0.3320 0.1906 0.4655; 0.5202 0.4112 0.4636; 0.3463 0.9930 0.6989; 0.5175 0.2445 0.7016; 0.3230 0.1751 0.9404; 0.5102 0.4228 0.9422; 0.3429 0.4901 0.2244; 0.5004 0.7655 0.2068; 0.3351 0.6671 0.4724; 0.5225 0.9245 0.4519; 0.3145 0.4877 0.7067; 0.5201 0.7531 0.7206; 0.3289 0.6650 0.9567; 0.5038 0.9230 0.9411; 0.6754 0.9870 0.2067; 0.8313 0.2522 0.1885; 0.6735 0.1667 0.4614; 0.8326 0.4102 0.4645; 0.6619 0.0089 0.7034; 0.8325 0.2514 0.7056; 0.6790 0.1718 0.9489; 0.8171 0.4071 0.9469; 0.6505 0.4911 0.1942; 0.8459 0.7563 0.2103; 0.6802 0.6552 0.4515; 0.8360 0.9148 0.4678; 0.6840 0.5063 0.6985; 0.8339 0.7350 0.7004; 0.6749 0.6514 0.9562; 0.8515 0.9223 0.9365"}}, "notes_on_the_results": {"doubts": ["In PBEsol the stress-free wurtzite phase wasn't kept, so it has no film.", "In LDA the stress-free wurtzite phase wasn't kept, so it has no film."]}, "run_times": ["one phase's search with PET-MAD, and its r²SCAN+rVV10 relaxations in our DFT code (96 atoms): 191 s on 4 vCPUs (AMD EPYC).", "one phase's search with PET-MAD, and its r²SCAN+rVV10 relaxations in our DFT code (96 atoms): 192 s on 8 vCPUs (AMD EPYC).", "one phase's r²SCAN+rVV10 relaxations in our DFT code as a clamped film, with starts and steps from PET-MAD (96 atoms): 188 s on 4 vCPUs (AMD EPYC).", "one route's r²SCAN+rVV10 relaxations and elastic bands in our DFT code, with starts and steps from PET-MAD (96 atoms): 760 s on 8 vCPUs (AMD EPYC).", "r²SCAN+rVV10 single points in our DFT code, with a search for lower electronic states and Bader charges (96 atoms): 192 s on 16 vCPUs (AMD EPYC).", "the phases, bands and saddle relaxed again in r²SCAN, in our DFT code, with steps from PET-MAD (96 atoms): 639 s on 8 vCPUs (AMD EPYC).", "r²SCAN single points in our DFT code, with a search for lower electronic states (96 atoms): 149 s on 16 vCPUs (AMD EPYC).", "the phases, bands and saddle relaxed again in PBEsol, in our DFT code, with steps from PET-MAD (96 atoms): 156 s on 8 vCPUs (AMD EPYC).", "the phases, bands and saddle relaxed again in LDA, in our DFT code, with steps from PET-MAD (96 atoms): 95 s on 8 vCPUs (AMD EPYC).", "HSE06 single points in our DFT code, with a search for lower electronic states (96 atoms): 54 s on one H200."]}